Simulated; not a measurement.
{"formula": "AuV2O6", "space_group": "P-1", "property": "refractive index and optical absorption", "method": {"name": "r²SCAN+U by independent particles, moved to HSE06's gap, without excitons, local fields, phonons or spin–orbit coupling", "program": "dft", "known_error": "We have no test on magnets, and in our tests on 54 other crystals with direct gaps over 1.2 eV, it missed the refractive index measured below the gap by 3% on average."}, "notes": ["The onsets share the error of HSE06's gap. We have no test on such magnets, and in our tests on 44 magnetic insulators of 3d metals HSE06 missed the measured gap by 0.7 eV on average.", "The remaining notes are on the crystal's structure and ground state.", "r²SCAN+U can choose the wrong magnetic order, or give one to a crystal that really has none."], "caution": "Some of these results are doubtful; see the notes after them.", "structure": {"cell": {"a": 3.641, "b": 5.15, "c": 6.761, "alpha": 79.6, "beta": 87.22, "gamma": 79.11}, "sites": [["Au", "1a", 0, 0, 0], ["V", "2i", 0.2207, 0.5481, 0.6759], ["O", "2i", 0.1342, 0.8537, 0.7367], ["O", "2i", 0.2632, 0.3219, 0.8875], ["O", "2i", 0.2635, 0.4851, 0.3954]], "relaxed_in": "r²SCAN+U (U = 1 eV on V)", "starting_structure": "a guess, made by putting other elements into another crystal's structure, and relaxing or resizing it with learned potentials"}, "values": {"refractive_index_at_long_wavelengths": 2.58, "electronic_permittivity": 6.67, "refractive_index_at_589_nm": 2.52, "refractive_index_at_589_nm_by_polarisation": {"at 31° from b": 2.02, "at 28° from a": 2.25, "at 43° from c": 3.14}, "birefringence_at_long_wavelengths": 0.869, "birefringence_at_589_nm": 1.114, "abbe_number": null, "onset_of_direct_absorption_at_1_per_μm_eV": 1.67, "onset_above_band_gap_eV": 0.08, "onset_of_direct_absorption_at_10_per_μm_eV": 1.67, "direct_absorption_at_589_nm_per_μm": 0, "efficiency_of_an_ideal_solar_cell_0.5_μm_thick_by_direct_absorption_percent": 20.3}, "ground_state": {"method": "r²SCAN+U", "program": "dft", "energy_above_hull_meV_per_atom": 51, "magnetic_order": "antiferromagnetic"}, "notes_on_the_results": {"notes": ["Every transition is moved up by 0.99 eV, which makes the least direct gap 1.67 eV, as in HSE06. The band gap in HSE06 is 1.59 eV, and without phonons nothing is absorbed between the two.", "The transition across r²SCAN+U's least direct gap is weak: its Kane energy 2|p|²/m is 0.10 eV, as a mean over polarisations. The first transition at that point whose mean Kane energy is 1 eV or more lies 2.45 eV higher. But absorption is strong just above that gap, so the transition across the least direct gap doesn't describe the edge.", "The polarisations' onsets lie close together: their spread, from where one reaches 1 per μm to where all do, is 0.01 eV.", "Up to 9 eV, the mean ε₂, smoothed, has peaks of 7.6 at 1.7 eV, 4.2 at 2.6 eV, 7.8 at 4.7 eV and 7.5 at 6.6 eV.", "The mean index rises by 1.3781 from 656 to 486 nm, for an Abbe number of 1.1, which doesn't count, since the crystal absorbs at or near those wavelengths.", "Sunlight (AM1.5G) offers 26.0 mA/cm² above the band gap of 1.59 eV, of which a film 500 nm thick on a mirror, with no reflection at its front, absorbs 17.3 by direct transitions. With only the radiative loss of a perfect absorber with that gap, a film's efficiency would be 20.3%. That is as uncertain as the absorption near the edge.", "The shift exceeds the gap that it corrects, so the strength of the absorption near the edge is uncertain. Where that absorption is strong, the index is uncertain too, even at long wavelengths. In a magnet one shift for all transitions is crude, and those within an ion's own shell, which colour many such crystals, are missing. If p, d or f levels of Au form a band edge, spin–orbit coupling mixes them, which can brighten a weak or forbidden transition, though not one that parity forbids.", "The remaining notes are on the crystal's structure and ground state.", "The crystal has moments on Au, which has no U, and in our tests on such compounds the gap in r²SCAN+U was typically a third of HSE06's."]}, "run_times": {"this_property": ["HSE06 single point with band energies (18 atoms, 36 k-points, bands at 8 k-points, spin-polarised): 56 s on 16 vCPUs (AMD EPYC).", "r²SCAN+U single point with independent-particle optics, 2 runs (18 atoms, 192 k-points, spin-polarised): 43 s (1 k-point for the optics, 44 empty bands) and 41 min (74 empty bands) on 16 vCPUs (AMD EPYC).", "Together these used 11 vCPU-hours."]}}